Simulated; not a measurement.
{"fragment": "Al(acac)(CH3)", "formula": "AlC6H10O2", "abbreviations": {"acac": "acetylacetonate, C5H7O2"}, "face": "IrAl(110)", "about": "Part of a network of reactions for the thermal atomic layer deposition of IrAl on itself. The slab was cut from the crystal at rev-vdW-DF2's lattice (a = 3.006 Å), and is 6.5 Å thick, with its lowest 50% of atoms held and Al and Ir outermost. In rev-vdW-DF2 it had the lowest surface energy, by only 1 to 3%, of 8 endings of 5 low-index faces that aren't polar, each in its smallest cell, at chemical potentials midway between those of the film's equilibria with its two neighbouring solids. In rev-vdW-DF2's tests of this slab with Cl, CO and an adatom, a finer k-mesh than the energies' moved an energy of adsorption by up to 0.04 eV (2.2%), a wider cell (where the site was the same) by 0.02 eV (1.0%), and more held layers by 0.08 eV (4.1%), where the percentages are of those energies' mean size.", "method": "Plane-wave PAW DFT. rev-vdW-DF2 made the structures and vibrations, from starts that learned potentials proposed, and r²SCAN+rVV10, optB88-vdW and RPBE are single points on those structures. optB88-vdW is close kin to rev-vdW-DF2, so their agreement shows little, and RPBE has no dispersion, so it binds large fragments too weakly. A star marks what is adsorbed. Each fragment is alone in its cell on a clean face, where a film that grows is crowded and rough. Energies are electronic, with no zero-point energy unless they say so. The slab is Al32Ir32, with its lowest 32 atoms held, in a cell of 1.02 nm² by 25 Å, with a dipole correction. Its k-mesh is 2×2 shifted for structures and 3×3 for energies, which are extrapolated from a Gaussian smearing of 0.2 eV. Each energy had a search for lower electronic states. rev-vdW-DF2's also tested for a magnet, and the other methods have spin only where it found one. Free molecules and solids were relaxed in rev-vdW-DF2 too, in cells and meshes of their own, and each method has one cutoff for them and the slab. Atoms count as bonded within 1.22 times the sum of their covalent radii plus 0.1 Å, and hollows of different stacking aren't told apart. Wavenumbers are with the slab held still, so by the reduced mass the stretch of a bond to one of its atoms is too low, by up to about half where that atom is much the lighter.", "search": "The learned potential PET-MAD relaxed 112 starts, which were made by docking it at random sites. It then tried 96 changes to the lowest. Another learned potential relaxed 144 more starts. DFT relaxed 5 of the proposed structures.", "known_errors": ["Against 9 binding energies of H, O and small molecules on Ru, Rh and Ir, derived from measurements, the mean absolute error was 0.33 eV (29% of the mean size) in rev-vdW-DF2, 0.49 (43%) in r²SCAN+rVV10, 0.33 (29%) in optB88-vdW and 0.29 (25%) in RPBE. In rev-vdW-DF2, all of them were too strong. RPBE's error is mostly that of NH₃ and two alkanes, which it binds too weakly or not at all. In rev-vdW-DF2, 7 differences between them of over 0.2 eV (0.61 on average) were 25% off, and 100% had the right sign. So rev-vdW-DF2 missed our pass mark (0.2 eV and 25%, with differences under 50% off and 85% right in sign). Trends between faces are barely tested. No measured case had a halogen, a precursor or a large ligand, or was on Mo or a compound.", "In all 26 whole reactions that were checked against tabulated enthalpies (of metal halides, carbonyls and RuO₄), all four methods put the way from the gaseous precursor to the film too far uphill, by a mean 1.6 to 1.9 eV a molecule (47% to 57% of the mean size). Their spread doesn't show this error, and how it's shared among the steps is unknown.", "A random 75 early fragments were searched again, about three times as hard and from another seed. In rev-vdW-DF2 that found a state over 0.1 eV lower (3% of a mean formation energy) in 6 of them, by at most 0.8 eV. The larger ones among them had had about 50 to 65 starts on PET-MAD, where later ones have 112."], "first_starts_that_became_something_else_on_PET-MAD": {"AlH(CH3C(O)CC(CH3)O)(CH3)*": 5}, "formation_energy_eV": {"reaction": "Al(solid) + 6 CH4(g) + 2 H2O(g) → Al(acac)(CH3)* + 9 H2(g)", "rev-vdW-DF2": 1.75, "r²SCAN+rVV10": 2.1, "optB88-vdW": 1.47, "RPBE": 4.75, "range": "3.28 eV, 130% of their mean size (0.63 eV without RPBE)", "signs": "agree"}, "in_rev-vdW-DF2": {"bonded": "Al to 2 Al and 1 Ir; C to 1 Ir (×3); O to 1 Al (×2)", "bonds_to_the_slab_Å": {"Al1–Ir(s)": [2.52], "Al1–Al(s)": [2.76, 2.93], "C10–Ir(s)": [2.21], "O11–Al(s)": [1.86], "C12–Ir(s)": [2.23], "C14–Ir(s)": [2.24], "O19–Al(s)": [1.95]}, "own_bonds_Å": {"Al1–C2": 1.95, "C6–C10": 1.52, "Al1–O11": 1.88, "C10–O11": 1.46, "C10–C12": 1.49, "C12–C14": 1.43, "C14–C15": 1.51, "Al1–O19": 1.88, "C14–O19": 1.42}, "bader_charge_e": -0.47, "bader_charges_e": {"Al1": 2.29, "C2": -0.71, "C6": 0.04, "C10": 0.32, "O11": -1.41, "C12": -0.09, "C14": 0.38, "C15": 0.04, "O19": -1.41}, "work_function_eV": {"clean": 5.22, "with_it": 4.51}, "d_band_centre_of_the_bonded_atoms_when_clean_eV": -1.69, "largest_move_of_a_slab_atom_Å": 0.26, "poses_and_their_eV_above_it_on_the_structures_mesh": [["Al to 2 Al and 1 Ir; C to 1 Ir (×3); O to 1 Al (×2)", 0.0], ["Al to 1 Al and 1 Ir; C to 1 Al and 1 Ir; O to 1 Al; C to 1 Ir", 0.15], ["Al to 1 Al and 1 Ir; C to 1 Ir (×2); O to 1 Al", 0.38], ["Al to 1 Al and 1 Ir; C to 1 Al; C to 1 Ir; O to 1 Al", 0.45], ["Al to 1 Al and 1 Ir; C to 1 Al and 1 Ir (×2); O to 1 Al; C to 1 Ir", 0.7]], "structure_Å": "Al1 0.00 0.00 2.08; C2 -0.74 0.40 3.84; H3 -1.81 0.12 3.89; H4 -0.67 1.48 4.07; H5 -0.21 -0.14 4.64; C6 0.65 -3.77 3.02; H7 0.61 -3.15 3.94; H8 -0.34 -4.21 2.85; H9 1.37 -4.58 3.16; C10 1.05 -2.91 1.83; O11 0.08 -1.83 1.67; C12 2.41 -2.29 1.97; H13 3.14 -2.96 2.43; C14 2.79 -0.91 2.03; C15 3.99 -0.53 2.85; H16 4.46 0.40 2.47; H17 4.75 -1.33 2.86; H18 3.66 -0.35 3.89; O19 1.87 0.18 2.00; Al(s) 0.20 -1.58 -0.17; Al(s) 2.05 0.86 0.18; Ir(s) -0.58 0.89 -0.20; Ir(s) 1.26 -3.99 -0.09; Ir(s) 3.07 -1.66 -0.06"}, "run_times": ["a search for a fragment's poses with the learned potential PET-MAD (83 atoms): 468 s on 16 vCPUs (AMD EPYC).", "relaxations with a learned potential, and not DFT (83 atoms): 24 s on one shared H100.", "rev-vdW-DF2 relaxation of a slab, 6 runs (64 to 83 atoms): 18 to 149 s each on 16 vCPUs (AMD EPYC, Intel Xeon).", "rev-vdW-DF2 single point on a slab, with a search for lower electronic states, 3 runs (64 to 83 atoms): 13 to 214 s each on 16 vCPUs (AMD EPYC).", "r²SCAN+rVV10 single point on a slab, with a search for lower electronic states, 2 runs (64 to 83 atoms): 79 to 314 s each on 16 vCPUs (AMD EPYC, Intel Xeon).", "optB88-vdW single point on a slab, with a search for lower electronic states, 2 runs (64 to 83 atoms): 30 to 39 s each on 16 vCPUs (AMD EPYC).", "RPBE single point on a slab, with a search for lower electronic states, 2 runs (64 to 83 atoms): 19 to 41 s each on 16 vCPUs (AMD EPYC).", "rev-vdW-DF2 force constants of an adsorbate by finite differences in the DFT code, 4 runs (83 atoms): 305 to 1,047 s each on 16 vCPUs (AMD EPYC, Intel Xeon)."]}